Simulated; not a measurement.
{"step": "ScI3* → ScI2* + I*", "face": "Al₃Sc(111)", "about": "Part of a network of reactions for the thermal atomic layer deposition of Al3Sc on itself. The slab was cut from the crystal at rev-vdW-DF2's lattice (a = 4.094 Å), and is 7.3 Å thick, with its lowest 50% of atoms held and Al and Sc outermost. In rev-vdW-DF2 it had the lowest surface energy of 9 endings of 5 low-index faces that aren't polar, each in its smallest cell, at chemical potentials midway between those of the film's equilibria with its two neighbouring solids. In rev-vdW-DF2's tests of this slab with Cl, CO and an adatom, a finer k-mesh than the energies' moved an energy of adsorption by up to 0.03 eV (2.3%), a wider cell (where the site was the same) by 0.04 eV (2.8%), and more held layers by 0.11 eV (7.6%), where the percentages are of those energies' mean size.", "method": "Plane-wave PAW DFT in our DFT code. rev-vdW-DF2 made the structures and vibrations, from starts that learned potentials proposed, and r²SCAN+rVV10, optB88-vdW and RPBE are single points on those structures. optB88-vdW is close kin to rev-vdW-DF2, so their agreement shows little, and RPBE has no dispersion, so it binds large fragments too weakly. A star marks what is adsorbed. Each fragment is alone in its cell on a clean face, where a film that grows is crowded and rough. Energies are electronic, with no zero-point energy unless they say so. The slab is Al48Sc16, with its lowest 32 atoms held, in a cell of 1.16 nm² by 22.5 Å, with a dipole correction. Its k-mesh is 2×2 shifted for structures and 3×3 shifted for energies, which are extrapolated from a Gaussian smearing of 0.2 eV. Each energy had a search for lower electronic states. rev-vdW-DF2's also tested for a magnet, and the other methods have spin only where it found one. Wavenumbers are with the slab held still, so by the reduced mass the stretch of a bond to one of its atoms is too low, by up to about half where that atom is much the lighter. Reactants and products are each at their lowest found, and apart, from runs that aren't among those timed here. For a metal complex that any cycle doses, a whole silane, H2, O2, O3 and N2O, that is only among the forms in which it lands from the gas. Free molecules and solids were relaxed in rev-vdW-DF2 too, in cells and meshes of their own, and each method has one cutoff for them and the slab. Atoms count as bonded within 1.22 times the sum of their covalent radii plus 0.1 Å, and hollows of different stacking aren't told apart.", "search": "The learned potential PET-MAD began 18 scans and 40 guesses with the bonds half made, and refined the lowest, which it also tried at 24 other places. Another learned potential climbed from 32 copies of the lowest tops. DFT tried 3 of the lowest paths, and a lower one may exist. Moves between sites and conformers are taken to be faster than the step. One calculator jumped between all these structures, which is the likely cause of any warning on its trajectory's energy.", "known_errors": ["Against 15 barriers of small molecules on Ru, Rh, Ir and NiAl, derived from measurements (three are those of functionals that match molecular beams, one of them RPBE), the mean absolute error was 0.41 eV (46% of the mean size) in rev-vdW-DF2, 0.50 (55%) in r²SCAN+rVV10, 0.35 (39%) in optB88-vdW and 0.16 (18%) in RPBE. On average rev-vdW-DF2 put the 7 from the gas 0.56 eV (77%) too low, the 5 splittings on the surface 0.29 eV (31%) too low and the 3 recombinations 0.28 eV (22%) too high. In rev-vdW-DF2, 29 differences between them of over 0.2 eV (0.87 on average) were 58% off, and 86% had the right sign. So rev-vdW-DF2 missed our pass mark (0.2 eV and 25%, with differences under 50% off and 85% right in sign). RPBE met it. Trends between faces are barely tested. No measured case had a halogen, a precursor or a large ligand, or was on Mo or a silicide.", "In all 26 whole reactions that were checked against tabulated enthalpies (of metal halides, carbonyls and RuO₄), all four methods put the way from the gaseous precursor to the film too far uphill, by a mean 1.6 to 1.9 eV a molecule (47% to 57% of the mean size). Their spread doesn't show this error, and how it's shared among the steps is unknown.", "A random 162 steps were searched again on PET-MAD alone, about three times as hard and from another seed. In rev-vdW-DF2 its top was over 0.1 eV lower (about 14% of a typical barrier) in 24, and that much higher in 11. Only 10 of the lower ones were converged saddles that lead to the products, and those were at most 0.5 eV lower.", "As a test of the program alone, VASP made r²SCAN+rVV10 single points on the same structures for 1099 steps of smaller fragments without spin. Its barriers differed from our DFT code's by a mean 0.004 eV (0.6% of their mean size), and by at most 0.03."], "outcome": "The top is a saddle that was converged on DFT's forces, with a negative curvature along its mode. DFT relaxations from its two sides gave the structures before and after it. Those could stop at 0.05 eV/Å, so either may be a shelf and no true minimum.", "top_above_the_reactants_eV": {"rev-vdW-DF2": 0.69, "r²SCAN+rVV10": 0.75, "optB88-vdW": 0.71, "RPBE": 0.66, "range": "0.09 eV, 13% of their mean size (0.06 eV without RPBE)"}, "top_above_the_free_molecule_eV": {"rev-vdW-DF2": -2.9, "r²SCAN+rVV10": -2.96, "optB88-vdW": -2.94, "RPBE": -1.55, "range": "1.41 eV, 54% of their mean size (0.06 eV without RPBE)", "signs": "agree"}, "reaction_energy_eV": {"rev-vdW-DF2": 0.64, "r²SCAN+rVV10": 0.64, "optB88-vdW": 0.68, "RPBE": 0.59, "range": "0.09 eV, 14% of their mean size (0.04 eV without RPBE)", "signs": "agree"}, "rates": {"about": "By transition-state theory, at kT/h over the highest in free energy of the top and the two sides, with no tunnelling, diffusion or count of equivalent paths. Where two fragments meet, a constant is per site, and is to be multiplied by both coverages. The adsorbate's atoms vibrate harmonically on a rigid slab, with imaginary modes and those under 50 cm⁻¹ raised to that, which understates the entropy of what is loosely bound.", "°C": [200, 300, 400], "forward": {"rev-vdW-DF2_zero_point_change_to_the_top_eV": -0.01, "rev-vdW-DF2_prefactor_over_the_top_at_300_°C_per_s": "2.1e+12", "log10_rate_constant_per_s": {"rev-vdW-DF2": [5.0, 6.3, 7.2], "r²SCAN+rVV10": [4.4, 5.8, 6.8], "optB88-vdW": [4.8, 6.2, 7.1], "RPBE": [5.3, 6.6, 7.4], "range": [0.9, 0.8, 0.6], "range_without_RPBE": [0.6, 0.5, 0.4]}}, "backward": {"rev-vdW-DF2_zero_point_change_to_the_top_eV": 0.0, "rev-vdW-DF2_prefactor_over_the_top_at_300_°C_per_s": "1.6e+12", "log10_rate_constant_per_s": {"rev-vdW-DF2": [11.6, 11.7, 11.8], "r²SCAN+rVV10": [11.0, 11.2, 11.4], "optB88-vdW": [11.9, 12.0, 12.0], "RPBE": [11.5, 11.6, 11.7], "range": [0.9, 0.8, 0.6], "range_without_RPBE": [0.9, 0.8, 0.6]}}, "from_the_gas": {"about": "Of an ideal gas that is trapped at every collision, and then either leaves or takes this step, on 15 sites a nm².", "collisions_per_site_and_s_at_10_Pa": [3900.0, 3600.0, 3300.0], "log10_chance_per_collision": {"rev-vdW-DF2": [0.0, 0.0, 0.0], "r²SCAN+rVV10": [0.0, 0.0, 0.0], "optB88-vdW": [0.0, 0.0, 0.0], "RPBE": [0.0, 0.0, 0.0], "range": [0.0, 0.0, 0.0], "range_without_RPBE": [0.0, 0.0, 0.0]}}}, "in_rev-vdW-DF2": {"apart": {"ScI3*": "Sc to 3 Al; I to 1 Sc (×3)", "ScI2*": "Sc to 3 Al; I to 1 Sc (×2)", "I*": "I to 2 Al and 1 Sc"}, "along_the_path": {"before": {"eV_against_the_top_on_the_structures_mesh": -0.72, "parting_Sc1–I3_Å": 2.85, "bonded": "Sc to 3 Al; I to 1 Sc (×3)"}, "top": {"eV_against_the_top_on_the_structures_mesh": 0.0, "parting_Sc1–I3_Å": 4.48, "bonded": "Sc to 3 Al; I to 1 Sc (×3)"}, "after": {"eV_against_the_top_on_the_structures_mesh": -0.06, "parting_Sc1–I3_Å": 5.24, "bonded": "Sc to 3 Al; I to 1 Sc (×2); I to 2 Al and 1 Sc"}}, "at_the_top": {"bonds_to_the_slab_Å": {"Sc1–Al(s)": [2.78, 2.88, 2.88], "I2–Sc(s)": [3.03], "I3–Sc(s)": [2.81], "I4–Sc(s)": [3.03]}, "own_bonds_Å": {"Sc1–I2": 2.8, "Sc1–I4": 2.81}, "bader_charge_e": -0.47, "bader_charges_e": {"Sc1": 1.39, "I2": -0.63, "I3": -0.59, "I4": -0.63}, "work_function_eV": {"clean": 4.43, "with_it": 4.59}, "d_band_centre_of_the_bonded_atoms_when_clean_eV": 1.95, "largest_move_of_a_slab_atom_Å": 0.23, "wavenumbers_cm-1": "33i 14 21 23 43 62 70 75 106 148 227 228", "structure_Å": "Sc1 0.00 0.00 2.08; I2 -0.25 -2.65 2.97; I3 -3.82 2.28 2.60; I4 2.17 1.54 2.97; Al(s) -0.19 1.78 -0.18; Al(s) 1.34 -0.77 -0.23; Al(s) -1.64 -0.72 -0.17; Sc(s) -0.15 -3.19 0.00; Sc(s) -3.06 1.77 -0.05; Sc(s) 2.69 1.73 0.00"}}, "run_times": ["a search for a fragment's poses with the learned potential PET-MAD (68 atoms): 757 s on 16 vCPUs (AMD EPYC).", "a search for a step's saddles with the learned potential PET-MAD (68 atoms): 621 s on 16 vCPUs (AMD EPYC).", "rev-vdW-DF2 search for a saddle and its ends in our DFT code, with the learned potential PET-MAD choosing the steps, 2 runs (68 atoms): 233 to 391 s each on 16 vCPUs (AMD EPYC).", "rev-vdW-DF2 relaxation of a slab in our DFT code (64 atoms): 17 s on 16 vCPUs (AMD EPYC).", "rev-vdW-DF2 single point on a slab in our DFT code, with a search for lower electronic states, 3 runs (64 to 68 atoms): 12 to 216 s each on 16 vCPUs (AMD EPYC).", "r²SCAN+rVV10 single point on a slab in our DFT code, with a search for lower electronic states, 2 runs (64 to 68 atoms): 69 to 93 s each on 16 vCPUs (AMD EPYC).", "optB88-vdW single point on a slab in our DFT code, with a search for lower electronic states, 2 runs (64 to 68 atoms): 28 to 29 s each on 16 vCPUs (AMD EPYC).", "RPBE single point on a slab in our DFT code, with a search for lower electronic states, 2 runs (64 to 68 atoms): 25 to 32 s each on 16 vCPUs (AMD EPYC).", "searches for saddles and their ends with a learned potential, and not DFT (68 atoms): 21 s on one shared H100.", "rev-vdW-DF2 force constants of an adsorbate by finite differences in our DFT code (68 atoms): 212 s on 16 vCPUs (AMD EPYC)."]}